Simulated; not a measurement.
{"formula": "CaMgBr4", "space_group": "C2/m", "property": "relaxed structure and formation energy", "method": {"name": "r²SCAN+rVV10", "program": "dft", "known_error": "On layered crystals in our tests, it missed measured formation enthalpies by 0.08 eV per atom and volumes by 1.9% on average. Its competing phases and elements may have used any of our builds. Put on one zero, their energies agreed within 0.13 meV per atom in nine of ten, but about one magnetic run in fifty ended in another state."}, "notes": ["A learned potential took the relaxation's first steps, and DFT finished it. No distortion of lower symmetry was looked for, except any that an order of spins or orbitals brings, so the crystal may be unstable against one.", "The hull is built from a list of measured and predicted phases of these elements, in the same method. Most of those were relaxed by a learned potential and then loosely by DFT, which in a few left the potential's cell as it was.", "A label such as Br1 counts that element's sites, in the structure's order.", "The formation energy is relative to fcc Ca, hcp Mg and solid Br₂.", "Our list of phases has no other structure of this formula, so none was compared.", "The gap of a halide in r²SCAN+rVV10 is typically 25 to 35% too narrow, by our tests."], "structure": {"cell": {"a": 14.31, "b": 4.009, "c": 7.01, "beta": 118.88}, "sites": [["Ca", "2a", 0, 0, 0], ["Mg", "2d", 0, 0.5, 0.5], ["Br", "4i", 0.1209, 0, 0.769], ["Br", "4i", 0.3767, 0, 0.6895]], "relaxed_in": "r²SCAN+rVV10", "before_relaxation": {"source": "a calculated one from the Alexandria database", "space_group": "C2/m", "cell": {"a": 15.528, "b": 4.071, "c": 7.124, "beta": 117.1}, "sites": [["Ca", "2a", 0, 0, 0], ["Mg", "2d", 0, 0.5, 0.5], ["Br", "4i", 0.1093, 0, 0.7586], ["Br", "4i", 0.3875, 0, 0.6994]]}}, "values": {"formation_energy_eV_per_atom": -1.986, "energy_above_hull_meV_per_atom": 19, "cohesive_energy_eV_per_atom": 3.65, "band_gap_eV": 4.76, "gap_is_direct": true, "least_direct_gap_eV": 4.76, "density_g_per_cm3": 3.62, "volume_Å3_per_atom": 29.35, "magnetic_order": "none", "dimensions_of_bonding": 2, "is_polar": false, "nearest_neighbours_Å": {"Mg–Br": 2.67, "Ca–Br": 2.86}, "neighbours": {"Ca": "6 Br (4 at 2.86 and 2 at 2.88 Å) [CaBr₆ octahedron, angles 84 to 96°]", "Mg": "6 Br (2 at 2.67 and 4 at 2.72 Å) [MgBr₆ octahedron, angles 85 to 95°]", "Br1": "2 Mg at 2.72 Å and 1 Ca at 2.88 Å", "Br2": "1 Mg at 2.67 Å and 2 Ca at 2.86 Å"}, "lowest_mixture_of_other_formulas": [{"formula": "MgBr2", "space_group": "P-3m1", "share_of_atoms": 0.5, "formation_energy_eV_per_atom": -1.71, "structure_is_from": "the Materials Project"}, {"formula": "CaBr2", "space_group": "R-3m", "share_of_atoms": 0.5, "formation_energy_eV_per_atom": -2.298, "structure_is_from": "Alexandria"}], "energy_above_that_mixture_meV_per_atom": 19}, "notes_on_the_results": {"notes": ["Through its 6 Br, Ca shares edges with 2 Ca and 4 Mg. Through its 6 Br, Mg shares edges with 4 Ca and 2 Mg.", "The strongest bonds, judged by their lengths, form layers, and the shortest contact between those is Br–Br at 3.86 Å.", "The CaBr₂ in the mixture lies 7 meV per atom below a measured form, which is in space group Pnnm (COD 4031227).", "No moments survive from a start with parallel spins.", "The band gap is direct, at Γ."]}, "run_times": {"relaxation_and_ground_state": ["The learned potential PET-MAD, first guess at the structure, which DFT may not use (6 atoms): 9 s on 4 vCPUs (AMD EPYC).", "r²SCAN+rVV10 single point (6 atoms, 48 k-points, spin-polarised): 15 s on 4 vCPUs (Intel Xeon).", "r²SCAN+rVV10 relaxation, 2 runs (6 atoms, 48 k-points): 8 s (2 steps) and 16 s (7 steps) on 4 vCPUs (Intel Xeon).", "r²SCAN+rVV10 relaxation (6 atoms, 243 k-points, 2 steps): 4 s on 16 vCPUs (AMD EPYC).", "r²SCAN+rVV10 single point with band energies, 2 runs (6 atoms, 48 k-points): 8 s (bands at 104 k-points) and 10 s (bands at 5 k-points) on 4 vCPUs.", "Together these used 5.5 vCPU-minutes."]}}